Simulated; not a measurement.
{"step": "Al(CH3CH(CH2)CH3)2(N(CH3)2)* → Al(CH3CH(CH2)CH3)2* + N(CH3)2*", "abbreviations": {"CH3CH(CH2)CH3": "isobutyl, C4H9"}, "face": "Al₃Ta(110)", "about": "Part of a network of reactions for the thermal atomic layer deposition of Al3Ta on itself. The slab was cut from the crystal at rev-vdW-DF2's lattice (a = 3.846, c = 8.550 Å), and is 8.1 Å thick, with its lowest 57% of atoms held and Al outermost. In rev-vdW-DF2 it had the lowest surface energy of 23 endings of 9 low-index faces that aren't polar, each in its smallest cell, at chemical potentials midway between those of the film's equilibria with its two neighbouring solids. In rev-vdW-DF2's tests of this slab with Cl, CO and an adatom, a finer k-mesh than the energies' moved an energy of adsorption by up to 0.01 eV (0.7%), a wider cell (where the site was the same) by 0.01 eV (0.6%), and more held layers by 0.04 eV (2.3%), where the percentages are of those energies' mean size.", "method": "Plane-wave PAW DFT in our DFT code. rev-vdW-DF2 made the structures and vibrations, from starts that learned potentials proposed, and r²SCAN+rVV10, optB88-vdW and RPBE are single points on those structures. optB88-vdW is close kin to rev-vdW-DF2, so their agreement shows little, and RPBE has no dispersion, so it binds large fragments too weakly. A star marks what is adsorbed. Each fragment is alone in its cell on a clean face, where a film that grows is crowded and rough. Energies are electronic, with no zero-point energy unless they say so. The slab is Al88Ta24, with its lowest 64 atoms held, in a cell of 1.86 nm² by 27.5 Å, with a dipole correction. Its k-mesh is 2×2 shifted for structures and 3×3 shifted for energies, which are extrapolated from a Gaussian smearing of 0.2 eV. Each energy had a search for lower electronic states. rev-vdW-DF2's also tested for a magnet, and the other methods have spin only where it found one. Wavenumbers are with the slab held still, so by the reduced mass the stretch of a bond to one of its atoms is too low, by up to about half where that atom is much the lighter. Reactants and products are each at their lowest found, and apart, from runs that aren't among those timed here. Free molecules and solids were relaxed in rev-vdW-DF2 too, in cells and meshes of their own, and each method has one cutoff for them and the slab. Atoms count as bonded within 1.22 times the sum of their covalent radii plus 0.1 Å, and hollows of different stacking aren't told apart.", "search": "The learned potential PET-MAD began 18 scans and 40 guesses with the bonds half made, and refined the lowest, which it also tried at 24 other places. Another learned potential climbed from 32 copies of the lowest tops. DFT tried 4 of the lowest paths, and a lower one may exist. Moves between sites and conformers are taken to be faster than the step. One calculator jumped between all these structures, which is the likely cause of any warning on its trajectory's energy.", "known_errors": ["Against 15 barriers of small molecules on Ru, Rh, Ir and NiAl, derived from measurements (three are those of functionals that match molecular beams, one of them RPBE), the mean absolute error was 0.41 eV (46% of the mean size) in rev-vdW-DF2, 0.50 (55%) in r²SCAN+rVV10, 0.35 (39%) in optB88-vdW and 0.16 (18%) in RPBE. On average rev-vdW-DF2 put the 7 from the gas 0.56 eV (77%) too low, the 5 splittings on the surface 0.29 eV (31%) too low and the 3 recombinations 0.28 eV (22%) too high. In rev-vdW-DF2, 29 differences between them of over 0.2 eV (0.87 on average) were 58% off, and 86% had the right sign. So rev-vdW-DF2 missed our pass mark (0.2 eV and 25%, with differences under 50% off and 85% right in sign). RPBE met it. Trends between faces are barely tested. No measured case had a halogen, a precursor or a large ligand, or was on Mo or a silicide.", "In all 26 whole reactions that were checked against tabulated enthalpies (of metal halides, carbonyls and RuO₄), all four methods put the way from the gaseous precursor to the film too far uphill, by a mean 1.6 to 1.9 eV a molecule (47% to 57% of the mean size). Their spread doesn't show this error, and how it's shared among the steps is unknown.", "A random 162 steps were searched again on PET-MAD alone, about three times as hard and from another seed. In rev-vdW-DF2 its top was over 0.1 eV lower (about 14% of a typical barrier) in 24, and that much higher in 11. Only 10 of the lower ones were converged saddles that lead to the products, and those were at most 0.5 eV lower.", "As a test of the program alone, VASP made r²SCAN+rVV10 single points on the same structures for 1099 steps of smaller fragments without spin. Its barriers differed from our DFT code's by a mean 0.004 eV (0.6% of their mean size), and by at most 0.03."], "outcome": "The top is a saddle that was converged on DFT's forces, with a negative curvature along its mode. DFT relaxations from its two sides gave the structures before and after it. Those could stop at 0.05 eV/Å, so either may be a shelf and no true minimum.", "top_above_the_reactants_eV": {"rev-vdW-DF2": 0.73, "r²SCAN+rVV10": 0.81, "optB88-vdW": 0.75, "RPBE": 0.6, "range": "0.21 eV, 29% of their mean size (0.08 eV without RPBE)"}, "top_above_the_free_molecule_eV": {"rev-vdW-DF2": -1.37, "r²SCAN+rVV10": -1.47, "optB88-vdW": -1.38, "RPBE": 0.41, "range": "1.88 eV, 162% of their mean size (0.10 eV without RPBE)", "signs": "differ, but only by RPBE's"}, "reaction_energy_eV": {"rev-vdW-DF2": 0.22, "r²SCAN+rVV10": 0.32, "optB88-vdW": 0.23, "RPBE": -0.04, "range": "0.36 eV, 178% of their mean size (0.10 eV without RPBE)", "signs": "differ, but only by RPBE's"}, "rates": {"about": "By transition-state theory, at kT/h over the highest in free energy of the top and the two sides, with no tunnelling, diffusion or count of equivalent paths. Where two fragments meet, a constant is per site, and is to be multiplied by both coverages. The adsorbate's atoms vibrate harmonically on a rigid slab, with imaginary modes and those under 50 cm⁻¹ raised to that, which understates the entropy of what is loosely bound.", "°C": [200, 300, 400], "forward": {"rev-vdW-DF2_zero_point_change_to_the_top_eV": -0.04, "rev-vdW-DF2_prefactor_over_the_top_at_300_°C_per_s": "3.1e+13", "log10_rate_constant_per_s": {"rev-vdW-DF2": [6.1, 7.4, 8.4], "r²SCAN+rVV10": [5.3, 6.8, 7.8], "optB88-vdW": [5.9, 7.3, 8.3], "RPBE": [7.5, 8.6, 9.4], "range": [2.2, 1.8, 1.6], "range_without_RPBE": [0.8, 0.6, 0.6]}}, "backward": {"rev-vdW-DF2_zero_point_change_to_the_top_eV": -0.01, "rev-vdW-DF2_prefactor_over_the_top_at_300_°C_per_s": "1.9e+12", "log10_rate_constant_per_s": {"rev-vdW-DF2": [7.0, 7.9, 8.6], "r²SCAN+rVV10": [7.2, 8.1, 8.7], "optB88-vdW": [6.9, 7.9, 8.5], "RPBE": [5.6, 6.8, 7.6], "range": [1.6, 1.3, 1.1], "range_without_RPBE": [0.3, 0.2, 0.2]}}, "from_the_gas": {"about": "Of an ideal gas that is trapped at every collision, and then either leaves or takes this step, on 15 sites a nm².", "collisions_per_site_and_s_at_10_Pa": [5900.0, 5400.0, 5000.0], "log10_chance_per_collision": {"rev-vdW-DF2": [0.0, 0.0, 0.0], "r²SCAN+rVV10": [0.0, 0.0, 0.0], "optB88-vdW": [0.0, 0.0, 0.0], "RPBE": [-10.9, -10.1, -9.5], "range": [10.9, 10.1, 9.5], "range_without_RPBE": [0.0, 0.0, 0.0]}}}, "in_rev-vdW-DF2": {"apart": {"Al(CH3CH(CH2)CH3)2(N(CH3)2)*": "Al to 2 Al and 1 Ta; C to 1 Al; N to 1 Al", "Al(CH3CH(CH2)CH3)2*": "Al to 3 Al and 1 Ta", "N(CH3)2*": "N to 2 Al"}, "along_the_path": {"before": {"eV_against_the_top_on_the_structures_mesh": -0.73, "parting_Al1–N32_Å": 2.02, "bonded": "Al to 2 Al and 1 Ta; C to 1 Al; N to 1 Al"}, "top": {"eV_against_the_top_on_the_structures_mesh": 0.0, "parting_Al1–N32_Å": 3.01, "bonded": "Al to 3 Al and 1 Ta; C to 1 Al; N to 1 Al"}, "after": {"eV_against_the_top_on_the_structures_mesh": -0.41, "parting_Al1–N32_Å": 3.77, "bonded": "Al to 3 Al and 1 Ta; C to 1 Al; N to 2 Al"}}, "at_the_top": {"bonds_to_the_slab_Å": {"Al1–Al(s)": [2.62, 2.9, 3.07], "Al1–Ta(s)": [2.69], "C2–Al(s)": [2.17], "N32–Al(s)": [1.91]}, "own_bonds_Å": {"Al1–C2": 2.36, "C2–C5": 1.54, "C5–C7": 1.53, "C5–C11": 1.53, "Al1–C15": 2.01, "C15–C18": 1.54, "C18–C20": 1.53, "C18–C24": 1.53, "C28–N32": 1.46, "N32–C33": 1.46}, "bader_charge_e": -1.21, "bader_charges_e": {"Al1": 1.19, "C2": -0.81, "C5": 0.08, "C7": 0.01, "C11": 0.02, "C15": -0.66, "C18": 0.07, "C20": 0.03, "C24": 0.02, "C28": 0.32, "N32": -1.39, "C33": 0.32}, "work_function_eV": {"clean": 4.01, "with_it": 3.63}, "d_band_centre_of_the_bonded_atoms_when_clean_eV": 0.47, "largest_move_of_a_slab_atom_Å": 0.19, "wavenumbers_cm-1": "163i 38 48 53 58 60 80 86 96 119 125 151 160 171 177 185 221 229 230 241 245 259 264 281 296 303 362 371 386 392 439 481 492 559 579 622 794 809 886 897 921 925 938 939 944 981 1013 1039 1042 1049 1072 1111 1124 1133 1148 1156 1164 1173 1182 1218 1270 1274 1291 1303 1345 1345 1358 1364 1369 1387 1393 1405 1410 1418 1423 1427 1428 1437 1438 1445 1449 1449 1450 1460 2633 2820 2853 2856 2863 2887 2891 2901 2904 2913 2917 2922 2933 2959 2960 2962 2977 2978 2984 2990 2994 2997 2998 3013", "structure_Å": "Al1 0.00 0.00 1.48; C2 0.46 2.16 2.31; H3 0.77 1.39 3.05; H4 1.42 2.70 2.17; C5 -0.53 3.11 3.01; H6 -0.72 3.95 2.30; C7 -1.88 2.46 3.32; H8 -2.60 3.20 3.68; H9 -2.32 1.98 2.42; H10 -1.78 1.69 4.10; C11 0.08 3.72 4.27; H12 1.02 4.25 4.04; H13 0.31 2.94 5.01; H14 -0.61 4.44 4.74; C15 -0.54 -0.86 3.21; H16 -1.45 -0.34 3.55; H17 0.24 -0.60 3.95; C18 -0.79 -2.38 3.21; H19 -0.35 -2.84 2.27; C20 -0.11 -3.11 4.37; H21 0.98 -2.96 4.37; H22 -0.30 -4.19 4.32; H23 -0.50 -2.74 5.33; C24 -2.28 -2.71 3.18; H25 -2.75 -2.40 4.13; H26 -2.82 -2.19 2.37; H27 -2.46 -3.79 3.05; C28 2.71 -1.45 2.61; H29 3.65 -2.02 2.79; H30 2.25 -1.28 3.59; H31 2.05 -2.10 2.01; N32 2.97 -0.19 1.91; C33 3.74 0.71 2.76; H34 4.03 1.61 2.21; H35 4.67 0.23 3.13; H36 3.16 1.02 3.65; Ta(s) 0.09 -0.40 -1.18; Al(s) 0.33 2.23 0.15; Al(s) 2.55 0.37 0.14; Al(s) -2.35 -1.24 -0.06"}}, "notes": ["Whatever has over nine atoms other than H is in a wider cell than the rest. Each energy is taken against its own cell's clean slab.", "No barrier was sought between the gas and its adsorbed state."], "run_times": ["a search for a fragment's poses with the learned potential PET-MAD (148 atoms): 1,505 s on 16 vCPUs (AMD EPYC).", "a search for a step's saddles with the learned potential PET-MAD (148 atoms): 1,580 s on 16 vCPUs (AMD EPYC).", "rev-vdW-DF2 search for a saddle and its ends in our DFT code, with the learned potential PET-MAD choosing the steps, 2 runs (148 atoms): 678 to 1,393 s each on 16 vCPUs (AMD EPYC).", "rev-vdW-DF2 relaxation of a slab in our DFT code (112 atoms): 74 s on 16 vCPUs (AMD EPYC).", "rev-vdW-DF2 single point on a slab in our DFT code, with a search for lower electronic states, 3 runs (112 to 148 atoms): 42 to 732 s each on 16 vCPUs (AMD EPYC, Intel Xeon).", "r²SCAN+rVV10 single point on a slab in our DFT code, with a search for lower electronic states, 2 runs (112 to 148 atoms): 257 to 515 s each on 16 vCPUs (AMD EPYC, Intel Xeon).", "optB88-vdW single point on a slab in our DFT code, with a search for lower electronic states, 2 runs (112 to 148 atoms): 103 to 121 s each on 16 vCPUs (AMD EPYC).", "RPBE single point on a slab in our DFT code, with a search for lower electronic states, 2 runs (112 to 148 atoms): 89 to 96 s each on 16 vCPUs (AMD EPYC, Intel Xeon).", "searches for saddles and their ends with a learned potential, and not DFT (148 atoms): 42 s on one shared H100.", "rev-vdW-DF2 force constants of an adsorbate by finite differences in our DFT code, 6 runs (148 atoms): 1,048 to 2,427 s each on 16 vCPUs (AMD EPYC, Intel Xeon)."]}